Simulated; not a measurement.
{"formula": "Ru7IrO16", "space_group": "Immm", "property": "phonon-limited electrical resistivity", "method": {"name": "An attempt at harmonic phonons and their coupling to the electrons by linear response in PBEsol, without spin–orbit coupling, and then at the Boltzmann equation, whose result our own script scales to the converged plasma energy", "program": "dft", "known_error": "In our tests on 16 compounds, which were without spin–orbit coupling, it gave 0.45 to 1.6 times the measured resistivities, and typically 0.75 times."}, "notes": ["The resistivity is the ordered model's. Scattering by disorder is left out, and can far outweigh the phonons', so the disordered alloy's may be many times higher.", "Spin–orbit coupling is left out, which may matter with Ir.", "It's in PBEsol since the DFT code's linear response in r²SCAN could have outlasted the time that we give a run.", "The remaining notes are on the crystal's structure and ground state.", "Without a U, r²SCAN can turn an insulating oxide or halide with moments into a metal.", "The magnetic orders were compared without spin–orbit coupling, which is strong on Ru, and can change which is lowest.", "r²SCAN can give a metal moments that are too large, or that the real one lacks, and can choose the wrong order."], "caution": "Some of these results are doubtful; see the notes after them.", "values": {"resistivity_300K_microohm_cm": null}, "structure": {"cell": {"a": 6.351, "b": 6.353, "c": 12.48}, "sites": [["Ru", "2a", 0, 0, 0], ["Ru", "4i", 0, 0, 0.2495], ["Ru", "4j", 0.5, 0, 0.1246], ["Ru", "4j", 0.5, 0, 0.3746], ["Ir", "2c", 0.5, 0.5, 0], ["O", "4e", 0.3042, 0, 0], ["O", "4f", 0.1944, 0.5, 0], ["O", "8l", 0, 0.1956, 0.1251], ["O", "8l", 0, 0.1943, 0.3746], ["O", "8m", 0.3055, 0, 0.2497]], "relaxed_in": "r²SCAN", "starting_structure": "an ordered model of a disordered alloy, made by putting other elements into a structure from the Materials Project or the Crystallography Open Database and relaxing it with the learned potential PET-OMat"}, "ground_state": {"method": "r²SCAN", "program": "dft", "energy_above_hull_meV_per_atom": 0, "magnetic_order": "ferrimagnetic"}, "notes_on_the_results": {"notes": ["No value is given. The ground state has moments, which a run in PBEsol didn't keep, and this calculation is of the crystal without them.", "The run's numbers follow all the same. They may be far off.", "The DFT code relaxed the crystal again in PBEsol, where its volume is 1.8% smaller. Linear response gave its harmonic phonons and their coupling to the electrons, on a mesh that stands for a supercell 12 Å wide. The electrons' smearing of 0.4 eV, with which the phonons were calculated, can hide a weak charge-density wave. For the sums over the Fermi surface, the phonons and their coupling were interpolated onto a much denser mesh.", "By the Boltzmann equation, phonons give a perfect crystal 39.6 μΩ cm at 300 K, as the inverse of its mean conductivity. It is 38.6 along a, 36.1 along b and 45.0 along c.", "Carriers, in PBEsol: a plasma energy of 2.87 eV, 0.50 states per eV per atom at the Fermi level, and a root mean square speed of 0.26 × 10⁶ m/s. The plasma energy is a root mean square over directions. It is 2.98 along a, 2.89 along b and 2.73 along c.", "Scattering: λ = 0.47, and λ_tr = 0.40 with each collision counted by how much it turns the current. Half of λ_tr comes from phonons under 48.1 meV. The lifetime, by Drude's formula, is 15.0 fs.", "In μΩ cm, the resistivity is 1207 λ_tr over the square of the plasma energy in eV, times 0.74 for how fully 300 K excites the phonons, and times 0.91 for the rest: the current favours the states that scatter least, and the bands change within kT of the Fermi level. With only the temperature and the phonons' excitation changed, as in Ziman's formula, it rises by 0.512% per K at 300 K, and falls to 2 μΩ cm at 77 K, where that formula errs high. Half of the resistivity at 77 K comes from phonons under 21.5 meV.", "The mean free path, weighted by the current, is 5.75 nm. A square wire 8 nm wide along b, the best of three directions at right angles, would have 54.2 μΩ cm, if its walls scatter every electron diffusely. Wires in other directions may differ: in our two tests on cubic metals, they gave up to 7% more in NiAl, and about twice as much in ReO₃.", "By Drude's formula, the resistivity is scaled from the plasma energy on the Fermi surface's mesh to the converged one. The mean free path isn't scaled, and its change with the mesh isn't given. With an eighth of the points on the mesh for the Fermi surface, the resistivity comes out 3% lower, and changes by up to 5% along single directions, and the wire's differs by 4%. That is usually mostly the coarser mesh's own error, and no error bar. The density of states on the mesh for the Fermi surface is 4% below the converged one, so λ is probably about as much too low. The figure that is given for the states at the Fermi level is the converged one, and not the mesh's. The phonons' own mesh wasn't refined. The phonons were calculated directly at none of the wavevectors that would double the primitive cell, so an instability there could be missed."]}, "run_times": {"this_property": ["PBEsol single point (24 atoms, 36 k-points): 9 s on 4 vCPUs (AMD EPYC).", "PBEsol single point (24 atoms, 360 k-points): 13 s on 16 vCPUs (AMD EPYC).", "PBEsol relaxation (24 atoms, 147 k-points, 6 steps): 11 s on 16 vCPUs (AMD EPYC).", "PBEsol DFPT electron–phonon coupling with its ground state, Boltzmann resistivity and Eliashberg equations (24 atoms, 243 k-points, 9-point q-mesh, 4,608-point fine k- and q-mesh): 5.8 h on 60 vCPUs (AMD EPYC).", "Together these used 347 vCPU-hours."]}}